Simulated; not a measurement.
{"compound": "Al(OtBu)3(C2H7N)", "formula": "C14H34AlNO3", "g_per_mol": 291.4, "ligands_with_charges_guessed_from_their_bond_lengths": {"OtBu": "CC(C)(C)[O-], bound by 1 O in the start", "C2H7N": "CNC, bound by 1 N in the start"}, "crystal": "This packing is hypothetical. The start is the measured structure of Ga(OtBu)3(C2H7N) (at 223 K, Valet and Hoffman, 2001, doi:10.1021/cm0014177; COD 4000052), with its Ga replaced by Al. A real crystal of the compound, if there is one, may pack or join in another way, which would probably make it less volatile. Some of its sites were disordered, and only one of each was kept. As it's used here, it's in P2_1/c and is made of molecules, with 4 C14H34AlNO3 in a primitive cell.", "method": "Plane-wave PAW DFT in VASP 6.6.1, at 520 eV, without spin–orbit coupling. rev-vdW-DF2 relaxed the crystal, with its cell and in its starting symmetry unless a mode at Γ proved clearly unstable, and the free molecule. r²SCAN-D4, r²SCAN+rVV10 and, in all but the dearest crystals, PBE0-D4 are single points on those structures. The compound is taken to stay this crystal and to evaporate whole: melting, other crystal forms, the loss of a ligand and decomposition weren't calculated, so a value doesn't show that it can be sublimed. Each molecule is in a cube that keeps it over 9 Å from its images, with a dipole correction. The crystal's k-mesh is 2×2×1 for its energies, in a primitive cell of 10.0×12.5×14.4 Å, and repeats over at least 10.5 Å for its relaxation. PBE0's exact exchange is cut off at 7 Å in both phases. No larger or smaller molecule was tried in the vapour. Its vibrations weren't calculated, so it has no vapour pressure, and the crystal's stability is untested.", "known_errors": ["In a check against measurements, rev-vdW-DF2 met our marks for enthalpies and temperatures, but missed our mark for changes between like compounds. They're mostly halides, carbonyls, cyclopentadienyls and β-diketonates, with no amide or alkoxide. Some vibrations, single points and gases' shapes were redone after its first scores.", "On 69 measured crystals the enthalpy's mean error was 13% in rev-vdW-DF2, 13% in r²SCAN-D4, 19% in r²SCAN+rVV10 and 11% in PBE0-D4, with biases of +8%, +3%, +17% and +3%. Part of that is the measurements', as two of one compound differ by 13% on average, in the 39 that have several. In rev-vdW-DF2 the change between 92 like pairs was off by 14 kJ/mol (81% of its mean size), with the right sign in 40 of the 53 changes of 10 kJ/mol or more.", "On 29, the kelvins at which a measured pressure is reached were off by 8%, 12%, 8% and 12%, in that order of methods, and the pressures by a mean 1.0, 1.6, 1.0 and 1.7 powers of ten. For the 16 metal-organics, hypothetical packings included, log10 of the calculated pressure over the measured one averaged +1.2, +1.9, +0.1 and +2.4, and 9 M(acac)3's entropies of sublimation were 12 to 20% too high, which r²SCAN+rVV10's high enthalpies offset.", "Hypothetical packings were off by 24% in 25 enthalpies and 15% in 6 temperatures, in rev-vdW-DF2. The worst temperature, ZrBr4's, was off by -44%.", "A second DFT program, our DFT code, repeated 44 early crystals' static energies on the same structures. It differed by a mean 1.5% in r²SCAN+rVV10, but was always lower in rev-vdW-DF2: by 4 to 7% for compounds with carbon, and by up to 18% for halides.", "In small crystals, 680 eV (six tested) or finer grids (five) moved the static energies by 0.6% at most. Another 3 Å on the least vacuum and the mesh's least repeat (eleven) moved them by up to 0.3%, or 2% in SbI3. A larger cell for the vibrations moved six crystals' entropies by up to 1.6%, and their lowest optical modes by up to 7%, but in 39 whose first cell had forces of over 0.04 eV/Å it moved the entropy by up to 6%, and in 17 of those a low mode by 10 to 58%. ", "For a random 30 early molecules of over 35 atoms, a longer search of the gas's shapes, from another seed, gained at most 0.6 kJ/mol (0.3% of the static energy). "], "spin": {"net_unpaired_electrons": "0", "about": "No other spin of the crystal's own molecule was calculated."}, "sublimation": [{"change": "Al(OtBu)3(C2H7N), crystal → Al(OtBu)3(C2H7N), gas", "static_energy_kJ_per_mol": {"rev-vdW-DF2": 120.2, "r²SCAN-D4": 105.9, "r²SCAN+rVV10": 121.3, "PBE0-D4": 101.9, "range": "19.4 kJ/mol, 17% of their mean size"}, "enthalpy_at_298_K_kJ_per_mol_guessed_as_2RT_less": {"rev-vdW-DF2": 115.2, "r²SCAN-D4": 101.0, "r²SCAN+rVV10": 116.3, "PBE0-D4": 96.9, "range": "19.4 kJ/mol, 18% of their mean size"}}], "parts_of_the_first_static_energy_kJ_per_mol": {"parting_the_rigid_molecules_in_rev-vdW-DF2": 142.3, "their_relaxing_in_the_gas_in_rev-vdW-DF2": -22.1, "the_D4_term_of_r²SCAN-D4": 66.1, "the_D4_term_of_PBE0-D4": 105.1}, "in_rev-vdW-DF2": {"mean_bonds_Å": {"relaxed_crystal": {"Al–O": 1.741, "Al–N": 1.987}, "gas": {"Al–O": 1.73, "Al–N": 2.018}}, "crystal": {"density_g_per_cm3": 1.07, "short_contacts_between_molecules_Å": {"O···H": 1.97, "H···H": 2.14, "C···H": 2.79, "Al···N": 4.04}, "space_group": "P2_1/c", "hall_symbol": "-P 2ybc", "cell_Å_and_degrees": [10.039, 12.545, 16.94, 90.0, 122.025, 90.0], "fractional_sites": "Al 0.6669 0.1500 0.5186; O 0.5280 0.1567 0.5523; O 0.8312 0.0728 0.5877; O 0.6840 0.2682 0.4720; N 0.5566 0.0568 0.4070; C 0.5874 0.3235 0.6365; C 0.3582 0.3095 0.4709; C 0.3511 0.2156 0.5985; C 0.9365 0.1113 0.7511; C 0.0159 0.9484 0.6975; C 0.1023 0.1297 0.6822; C 0.9050 0.2806 0.4500; C 0.6859 0.4145 0.3833; C 0.8763 0.4063 0.5556; C 0.4574 0.2508 0.5640; C 0.9684 0.0663 0.6785; C 0.7875 0.3401 0.4659; C 0.6491 0.0510 0.3620; C 0.3956 0.0962 0.3396; H 0.6631 0.3503 0.6114; H 0.6602 0.2798 0.7024; H 0.5382 0.3945 0.6503; H 0.4315 0.3333 0.4434; H 0.3050 0.3815 0.4802; H 0.2623 0.2577 0.4197; H 0.2597 0.1607 0.5481; H 0.2920 0.2848 0.6070; H 0.4202 0.1753 0.6665; H 0.8372 0.0699 0.7479; H 0.9073 0.1969 0.7381; H 0.0405 0.1031 0.8220; H 0.9261 0.9009 0.7003; H 0.1284 0.9382 0.7640; H 0.0279 0.9165 0.6410; H 0.0746 0.2155 0.6723; H 0.1202 0.1028 0.6267; H 0.2133 0.1191 0.7499; H 0.9675 0.2192 0.5037; H 0.8444 0.2418 0.3813; H 0.9926 0.3359 0.4525; H 0.5980 0.4545 0.3931; H 0.6236 0.3680 0.3182; H 0.7580 0.4757 0.3763; H 0.7926 0.4508 0.5664; H 0.9562 0.4641 0.5525; H 0.9465 0.3544 0.6164; H 0.5955 0.9947 0.3031; H 0.7697 0.0260 0.4135; H 0.6517 0.1307 0.3361; H 0.3415 0.0491 0.2749; H 0.4018 0.1804 0.3234; H 0.3245 0.0890 0.3711; H 0.5447 0.9800 0.4265"}, "gas": {"Al(OtBu)3(C2H7N)": {"search": "The learned potential OrbMol-v2 relaxed 40 shaken starts, with any groups turned, and no other isomer tried. DFT relaxed the shape that it has in the crystal's start, and the potential's lowest. They ended within 0.3 kJ/mol.", "ligand_atoms_at_bonding_distance": "Al has 1 N and 3 O", "dipole_D": 3.64, "structure_Å": "Al 0.242 -0.152 -0.144; O -0.801 -0.001 -1.517; O -0.294 -1.154 1.164; O 1.194 1.213 0.320; N 1.627 -1.322 -1.030; C -0.593 1.735 -3.175; C -2.704 0.395 -2.896; C -2.024 2.064 -1.140; C -1.386 -3.078 0.170; C -1.164 -2.788 2.660; C -2.702 -1.290 1.350; C 2.342 0.985 2.437; C 2.192 3.180 1.214; C 0.142 2.186 2.282; C -1.521 1.042 -2.168; C -1.378 -2.066 1.327; C 1.459 1.879 1.555; C 2.556 -1.953 -0.062; C 2.359 -0.592 -2.095; H -0.232 1.008 -3.919; H 0.274 2.168 -2.651; H -1.115 2.544 -3.712; H -2.339 -0.363 -3.606; H -3.292 1.143 -3.452; H -3.367 -0.104 -2.172; H -2.660 1.570 -0.388; H -2.615 2.859 -1.623; H -1.170 2.532 -0.625; H -0.435 -3.637 0.151; H -1.519 -2.553 -0.791; H -2.203 -3.809 0.278; H -1.131 -2.056 3.481; H -0.206 -3.332 2.647; H -1.972 -3.509 2.862; H -3.557 -1.960 1.532; H -2.856 -0.781 0.386; H -2.676 -0.531 2.147; H 1.825 0.035 2.646; H 3.293 0.770 1.924; H 2.575 1.475 3.396; H 2.442 3.750 2.123; H 1.561 3.809 0.567; H 3.125 2.956 0.673; H -0.500 2.822 1.653; H 0.327 2.715 3.231; H -0.394 1.250 2.502; H 3.245 -2.649 -0.568; H 1.973 -2.478 0.704; H 3.138 -1.158 0.425; H 1.635 -0.216 -2.828; H 3.094 -1.247 -2.591; H 2.874 0.261 -1.633; H 1.071 -2.062 -1.477"}}}, "run_times": ["r²SCAN single point on a molecule, to choose its spin, in VASP (53 atoms): 74 s on 16 vCPUs (AMD EPYC).", "rev-vdW-DF2 relaxation of a crystal and its cell in VASP (212 atoms): 1,008 s on 32 vCPUs (AMD EPYC).", "single points on a crystal, up to r²SCAN+rVV10, in VASP (212 atoms): 501 s on 32 vCPUs (AMD EPYC).", "single points on a crystal, up to PBE0, in VASP (212 atoms): 1,641 s on 32 vCPUs (AMD EPYC).", "rev-vdW-DF2 single point on a molecule in its crystal's shape, in VASP (53 atoms): 216 s on 16 vCPUs (AMD EPYC).", "a search of a molecule's shapes, with the learned potential OrbMol-v2 (53 atoms): 262 s on 8 vCPUs (AMD EPYC).", "rev-vdW-DF2 relaxation of a molecule in VASP, 2 runs (53 atoms): 436 to 1,699 s each on 16 vCPUs (AMD EPYC).", "single points on a molecule, up to r²SCAN+rVV10, in VASP (53 atoms): 656 s on 16 vCPUs (AMD EPYC).", "single points on a molecule, up to PBE0, in VASP (53 atoms): 193 s on 16 vCPUs (AMD EPYC)."]}